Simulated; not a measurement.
{"formula": "Ti3FeRu4", "space_group": "P4/mmm", "property": "plasma frequency and Fermi velocity", "method": {"name": "r²SCAN", "program": "The DFT code and BoltzTraP2 26.3.1", "known_error": "In our tests on 28 metals, its plasma frequencies missed the measured ones by 13% in the median and were mostly too high, most of all in the magnets Fe and FeSn, at 1.7 and 2.6 times the measured."}, "notes": ["BoltzTraP2 interpolated the bands from 2904 irreducible k-points. The sums over the Fermi surface are at 300 K, without spin–orbit coupling. The plasma frequency is Drude's, unscreened. All electrons are taken to have one mean free path λ, which isn't calculated. Correlations that make electrons heavier are left out.", "These are the figures of the magnetic order that is given, and can change much with that order.", "The remaining notes are on the crystal's structure and ground state.", "r²SCAN puts the magnetic metals Cr, Fe and Co too low in energy beside many of their compounds, so one that has been made can seem unstable, most of all where that element is among its competing phases.", "r²SCAN can give a metal moments that are too large, or that the real one lacks, and can choose the wrong order."], "caution": "The crystal's structure or ground state is in some doubt; see the notes after the results.", "values": {"plasma_frequency_eV": 4.36, "rms_fermi_velocity_1e5_m_per_s": 5.71, "resistivity_times_mean_free_path_1e-16_ohm_m2": 16.2, "lowest_plasma_frequency_eV": 4.04, "highest_plasma_frequency_eV": 4.51, "resistivity_times_mean_free_path_along_best_axis_1e-16_ohm_m2": 15.5, "resistivity_times_mean_free_path_along_worst_axis_1e-16_ohm_m2": 17.9, "spin_polarisation_of_current_percent": 5}, "structure": {"cell": {"a": 3.059, "c": 12.085}, "sites": [["Ti", "1a", 0, 0, 0], ["Ti", "2g", 0, 0, 0.2562], ["Fe", "1b", 0, 0, 0.5], ["Ru", "2h", 0.5, 0.5, 0.1261], ["Ru", "2h", 0.5, 0.5, 0.3781]], "relaxed_in": "r²SCAN", "starting_structure": "a calculated one from the Alexandria database"}, "ground_state": {"method": "r²SCAN", "program": "dft", "energy_above_hull_meV_per_atom": 12, "magnetic_order": "ferromagnetic", "kind_of_order_is_decided_in_this_method": false}, "notes_on_the_results": {"notes": ["The plasma frequency is 4.51 eV in the ab plane and 4.04 along c, with a root mean square of 4.36.", "The resistivity times λ is 15.5 × 10⁻¹⁶ Ω m² in the ab plane and 17.9 along c, with a harmonic mean of 16.2.", "The mean plasma frequency is 3.16 eV for the majority spin and 3.00 eV for the minority spin, which add in squares. In these sums the two spins have 0.20 and 0.12 states per eV and atom, with root-mean-square velocities of 5.20 and 6.49 × 10⁵ m/s. With one relaxation time, the current's spin polarisation is 5%, in favour of the majority spin.", "The remaining notes are on the crystal's structure and ground state.", "The magnetic order is undecided, since the lowest states are too close to rank with confidence."]}, "run_times": {"this_property": ["r²SCAN single point with band energies, 14 runs (8 atoms, 784 k-points, spin-polarised): from 13 s (bands at 84 k-points) to 32 s (bands at 432 k-points) on 16 vCPUs (AMD EPYC), summing to 5.9 min.", "BoltzTraP2, band interpolation and Boltzmann transport, 5 runs (8 atoms, 15 bands): from 14 s (84 irreducible k-points) to 1.9 min (2,904 irreducible k-points) on 4 vCPUs (AMD EPYC), summing to 3.3 min.", "Together these used 1.8 vCPU-hours."]}}